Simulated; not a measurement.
{"series": "on several surfaces: SiMe(NMe₂)₃ binds at X–H and loses NMe₂ as HNMe₂", "what_changes": "the surface", "about": "These values are gathered from the members' own records, and the series may have further members that aren't given here. A pair of members is compared in the methods that have both. The methods disagree on it if two put it in opposite orders, each by more than any stated margin, and it's otherwise too close to tell if one is within that margin. Signs are counted likewise. A percentage is null where the mean size is within the margin. Agreement between methods doesn't show that they're right.", "quantities": [{"quantity": "the barrier from the lowest earlier minimum on the surface to the saddle, in eV", "methods_and_checks": [{"for": ["Si(100)-(2×1), with one H on each dimer atom"], "about": "Plane-wave PAW DFT on slabs in VASP 6.6.1, with no zero-point terms. A learned potential proposed the structures, r²SCAN+rVV10 converged them, and any other method is a single point on those. This sort of step hasn't been checked against measurements. Where 17 of our saddles' energies from the gas were set against experiments, mostly for small molecules on silicon and metals, r²SCAN+rVV10 was off by 0.38 eV on average (70% of their mean size), and too low in 16. On the same structures the error was 0.30 eV (55%) in rev-vdW-DF2, 0.28 eV (51%) in RPBE. These checks, and any counts of repeated searches, are from calculations in our DFT code, another code. On our DFT code's structures for 81 cases, VASP's barriers and energies differed from that code's by a mean 0.016 eV in r²SCAN+rVV10 (1.4% of their mean size), by 0.009 eV or less in HSE06-D3(BJ) and RPBE (under 1%), and by 0.031 eV in rev-vdW-DF2 (3%). In the 38 quickest of 64 cases that were repeated whole, r²SCAN+rVV10's values differed by a median 0.013 eV (1%). But three of those searches ended with another path or site, and had values up to fourfold, or 1.5 eV, apart. RPBE has no dispersion term, so can put a state that dispersion binds, as it does a large adsorbed molecule, far too high. The methods' agreement is therefore also counted without it. A value “on a cluster” is a hybrid's on the slab, corrected to the named method on a cluster that is cut from it, and so isn't independent of that hybrid's."}, {"for": ["amorphous SiO₂ with 4.1 OH per nm²", "α-cristobalite SiO₂(101) with 4.9 single silanols per nm²"], "about": "Plane-wave PAW DFT on slabs in VASP 6.6.1, with no zero-point terms. A learned potential proposed the structures, r²SCAN+rVV10 converged them, and any other method is a single point on those. This sort of step missed our check against measurements. Against 4 measured apparent activation energies, of silanes with silica's OH and of water with Al–CH₃, with zero-point terms added, r²SCAN+rVV10 was off by 0.27 eV on average (31% of their mean size), and too low in 2. On the same structures the error was 0.26 eV (30%) in HSE06-D3(BJ), 0.28 eV (33%) in rev-vdW-DF2, 0.48 eV (56%) in RPBE. Of 5 differences over 0.3 eV between those cases, r²SCAN+rVV10 had the right sign in 3, and was off by 0.45 eV (55%) on average. One reference was measured in supercritical CO₂, and one is our slope through two measured rates. No barrier of a metal precursor, or on a nitride, was checked. As a rough test of energies, one molecule's ligand exchanges in r²SCAN+rVV10 released this share of a whole cycle's measured heat, which includes the film's condensation: 72% for Al₂O₃. These checks, and any counts of repeated searches, are from calculations in our DFT code, another code. On our DFT code's structures for 81 cases, VASP's barriers and energies differed from that code's by a mean 0.016 eV in r²SCAN+rVV10 (1.4% of their mean size), by 0.009 eV or less in HSE06-D3(BJ) and RPBE (under 1%), and by 0.031 eV in rev-vdW-DF2 (3%). In the 38 quickest of 64 cases that were repeated whole, r²SCAN+rVV10's values differed by a median 0.013 eV (1%). But three of those searches ended with another path or site, and had values up to fourfold, or 1.5 eV, apart. RPBE has no dispersion term, so can put a state that dispersion binds, as it does a large adsorbed molecule, far too high. The methods' agreement is therefore also counted without it. A value “on a cluster” is a hybrid's on the slab, corrected to the named method on a cluster that is cut from it, and so isn't independent of that hybrid's."}, {"for": ["hydroxylated α-Al₂O₃(0001), with 15.3 bridging OH per nm²"], "about": "Plane-wave PAW DFT on slabs in VASP 6.6.1, with no zero-point terms. A learned potential proposed the structures, r²SCAN+rVV10 converged them, and any other method is a single point on those. This sort of step missed our check against measurements. Against 4 measured apparent activation energies, of silanes with silica's OH and of water with Al–CH₃, with zero-point terms added, r²SCAN+rVV10 was off by 0.27 eV on average (31% of their mean size), and too low in 2. On the same structures the error was 0.26 eV (30%) in HSE06-D3(BJ), 0.28 eV (33%) in rev-vdW-DF2, 0.48 eV (56%) in RPBE. Of 5 differences over 0.3 eV between those cases, r²SCAN+rVV10 had the right sign in 3, and was off by 0.45 eV (55%) on average. One reference was measured in supercritical CO₂, and one is our slope through two measured rates. No barrier of a metal precursor, or on a nitride, was checked. As a rough test of energies, one molecule's ligand exchanges in r²SCAN+rVV10 released this share of a whole cycle's measured heat, which includes the film's condensation: 72% for Al₂O₃. These checks, and any counts of repeated searches, are from calculations in our DFT code, another code. On our DFT code's structures for 81 cases, VASP's barriers and energies differed from that code's by a mean 0.016 eV in r²SCAN+rVV10 (1.4% of their mean size), by 0.009 eV or less in HSE06-D3(BJ) and RPBE (under 1%), and by 0.031 eV in rev-vdW-DF2 (3%). In the 38 quickest of 64 cases that were repeated whole, r²SCAN+rVV10's values differed by a median 0.013 eV (1%). But three of those searches ended with another path or site, and had values up to fourfold, or 1.5 eV, apart. RPBE has no dispersion term, so can put a state that dispersion binds, as it does a large adsorbed molecule, far too high. The methods' agreement is therefore also counted without it."}], "members": [{"member": "Si(100)-(2×1), with one H on each dimer atom", "r²SCAN+rVV10": 1.53, "HSE06-D3(BJ)": 1.46, "rev-vdW-DF2": 1.4, "RPBE": 2.05, "ωB97M-V on a cluster": 1.64}, {"member": "amorphous SiO₂ with 4.1 OH per nm²", "note": "It lies at whichever site of one amorphous patch its own search chose, so a difference from another member can be that of their sites.", "r²SCAN+rVV10": 0.89, "HSE06-D3(BJ)": 0.99, "rev-vdW-DF2": 0.83, "RPBE": 1.05, "ωB97M-V on a cluster": 0.92}, {"member": "hydroxylated α-Al₂O₃(0001), with 15.3 bridging OH per nm²", "r²SCAN+rVV10": 2.11, "HSE06-D3(BJ)": 2.18, "rev-vdW-DF2": 2.03, "RPBE": 3.19}, {"member": "α-cristobalite SiO₂(101) with 4.9 single silanols per nm²", "r²SCAN+rVV10": 0.61, "HSE06-D3(BJ)": 0.71, "rev-vdW-DF2": 0.62, "RPBE": 0.94, "ωB97M-V on a cluster": 0.63}], "agreement": {"margin": 0.03, "all methods but RPBE and ωB97M-V on a cluster": {"on_each_member's_sign": {"agree": 4, "disagree": 0}, "on_each_pair's_order": {"agree": 6, "disagree": 0}}, "all methods": {"on_each_member's_sign": {"agree": 4, "disagree": 0}, "on_each_pair's_order": {"agree": 6, "disagree": 0}}, "HSE06-D3(BJ) against r²SCAN+rVV10": {"on_each_member's_sign": {"agree": 4, "disagree": 0}, "on_each_pair's_order": {"agree": 6, "disagree": 0}, "mean_difference": 0.05, "mean_absolute_difference_as_percent_of_the_mean_size": 6.6, "mean_absolute_difference_in_changes_between_members_as_percent_of_their_mean_size": 10.5}, "rev-vdW-DF2 against r²SCAN+rVV10": {"on_each_member's_sign": {"agree": 4, "disagree": 0}, "on_each_pair's_order": {"agree": 6, "disagree": 0}, "mean_difference": -0.065, "mean_absolute_difference_as_percent_of_the_mean_size": 5.4, "mean_absolute_difference_in_changes_between_members_as_percent_of_their_mean_size": 8.6}, "RPBE against r²SCAN+rVV10": {"on_each_member's_sign": {"agree": 4, "disagree": 0}, "on_each_pair's_order": {"agree": 6, "disagree": 0}, "mean_difference": 0.522, "mean_absolute_difference_as_percent_of_the_mean_size": 40.7, "mean_absolute_difference_in_changes_between_members_as_percent_of_their_mean_size": 57.4}, "ωB97M-V on a cluster against r²SCAN+rVV10": {"on_each_member's_sign": {"agree": 3, "disagree": 0}, "on_each_pair's_order": {"agree": 3, "disagree": 0}, "mean_difference": 0.0533, "mean_absolute_difference_as_percent_of_the_mean_size": 5.3, "mean_absolute_difference_in_changes_between_members_as_percent_of_their_mean_size": 9.8}}}, {"quantity": "the largest rise on the whole way from the reactants to the products, any desorption included, in eV", "methods_and_checks": [{"for": ["Si(100)-(2×1), with one H on each dimer atom"], "about": "Plane-wave PAW DFT on slabs in VASP 6.6.1, with no zero-point terms. A learned potential proposed the structures, r²SCAN+rVV10 converged them, and any other method is a single point on those. This sort of step hasn't been checked against measurements. Where 17 of our saddles' energies from the gas were set against experiments, mostly for small molecules on silicon and metals, r²SCAN+rVV10 was off by 0.38 eV on average (70% of their mean size), and too low in 16. On the same structures the error was 0.30 eV (55%) in rev-vdW-DF2, 0.28 eV (51%) in RPBE. These checks, and any counts of repeated searches, are from calculations in our DFT code, another code. On our DFT code's structures for 81 cases, VASP's barriers and energies differed from that code's by a mean 0.016 eV in r²SCAN+rVV10 (1.4% of their mean size), by 0.009 eV or less in HSE06-D3(BJ) and RPBE (under 1%), and by 0.031 eV in rev-vdW-DF2 (3%). In the 38 quickest of 64 cases that were repeated whole, r²SCAN+rVV10's values differed by a median 0.013 eV (1%). But three of those searches ended with another path or site, and had values up to fourfold, or 1.5 eV, apart. RPBE has no dispersion term, so can put a state that dispersion binds, as it does a large adsorbed molecule, far too high. The methods' agreement is therefore also counted without it. A value “on a cluster” is a hybrid's on the slab, corrected to the named method on a cluster that is cut from it, and so isn't independent of that hybrid's."}, {"for": ["amorphous SiO₂ with 4.1 OH per nm²", "α-cristobalite SiO₂(101) with 4.9 single silanols per nm²"], "about": "Plane-wave PAW DFT on slabs in VASP 6.6.1, with no zero-point terms. A learned potential proposed the structures, r²SCAN+rVV10 converged them, and any other method is a single point on those. This sort of step missed our check against measurements. Against 4 measured apparent activation energies, of silanes with silica's OH and of water with Al–CH₃, with zero-point terms added, r²SCAN+rVV10 was off by 0.27 eV on average (31% of their mean size), and too low in 2. On the same structures the error was 0.26 eV (30%) in HSE06-D3(BJ), 0.28 eV (33%) in rev-vdW-DF2, 0.48 eV (56%) in RPBE. Of 5 differences over 0.3 eV between those cases, r²SCAN+rVV10 had the right sign in 3, and was off by 0.45 eV (55%) on average. One reference was measured in supercritical CO₂, and one is our slope through two measured rates. No barrier of a metal precursor, or on a nitride, was checked. As a rough test of energies, one molecule's ligand exchanges in r²SCAN+rVV10 released this share of a whole cycle's measured heat, which includes the film's condensation: 72% for Al₂O₃. These checks, and any counts of repeated searches, are from calculations in our DFT code, another code. On our DFT code's structures for 81 cases, VASP's barriers and energies differed from that code's by a mean 0.016 eV in r²SCAN+rVV10 (1.4% of their mean size), by 0.009 eV or less in HSE06-D3(BJ) and RPBE (under 1%), and by 0.031 eV in rev-vdW-DF2 (3%). In the 38 quickest of 64 cases that were repeated whole, r²SCAN+rVV10's values differed by a median 0.013 eV (1%). But three of those searches ended with another path or site, and had values up to fourfold, or 1.5 eV, apart. RPBE has no dispersion term, so can put a state that dispersion binds, as it does a large adsorbed molecule, far too high. The methods' agreement is therefore also counted without it. A value “on a cluster” is a hybrid's on the slab, corrected to the named method on a cluster that is cut from it, and so isn't independent of that hybrid's."}, {"for": ["hydroxylated α-Al₂O₃(0001), with 15.3 bridging OH per nm²"], "about": "Plane-wave PAW DFT on slabs in VASP 6.6.1, with no zero-point terms. A learned potential proposed the structures, r²SCAN+rVV10 converged them, and any other method is a single point on those. This sort of step missed our check against measurements. Against 4 measured apparent activation energies, of silanes with silica's OH and of water with Al–CH₃, with zero-point terms added, r²SCAN+rVV10 was off by 0.27 eV on average (31% of their mean size), and too low in 2. On the same structures the error was 0.26 eV (30%) in HSE06-D3(BJ), 0.28 eV (33%) in rev-vdW-DF2, 0.48 eV (56%) in RPBE. Of 5 differences over 0.3 eV between those cases, r²SCAN+rVV10 had the right sign in 3, and was off by 0.45 eV (55%) on average. One reference was measured in supercritical CO₂, and one is our slope through two measured rates. No barrier of a metal precursor, or on a nitride, was checked. As a rough test of energies, one molecule's ligand exchanges in r²SCAN+rVV10 released this share of a whole cycle's measured heat, which includes the film's condensation: 72% for Al₂O₃. These checks, and any counts of repeated searches, are from calculations in our DFT code, another code. On our DFT code's structures for 81 cases, VASP's barriers and energies differed from that code's by a mean 0.016 eV in r²SCAN+rVV10 (1.4% of their mean size), by 0.009 eV or less in HSE06-D3(BJ) and RPBE (under 1%), and by 0.031 eV in rev-vdW-DF2 (3%). In the 38 quickest of 64 cases that were repeated whole, r²SCAN+rVV10's values differed by a median 0.013 eV (1%). But three of those searches ended with another path or site, and had values up to fourfold, or 1.5 eV, apart. RPBE has no dispersion term, so can put a state that dispersion binds, as it does a large adsorbed molecule, far too high. The methods' agreement is therefore also counted without it."}], "members": [{"member": "Si(100)-(2×1), with one H on each dimer atom", "r²SCAN+rVV10": 1.53, "HSE06-D3(BJ)": 1.46, "rev-vdW-DF2": 1.4, "RPBE": 2.51, "ωB97M-V on a cluster": 1.64}, {"member": "amorphous SiO₂ with 4.1 OH per nm²", "note": "It lies at whichever site of one amorphous patch its own search chose, so a difference from another member can be that of their sites.", "r²SCAN+rVV10": 0.89, "HSE06-D3(BJ)": 0.99, "rev-vdW-DF2": 0.83, "RPBE": 1.16, "ωB97M-V on a cluster": 0.92}, {"member": "hydroxylated α-Al₂O₃(0001), with 15.3 bridging OH per nm²", "r²SCAN+rVV10": 2.11, "HSE06-D3(BJ)": 2.18, "rev-vdW-DF2": 2.03, "RPBE": 3.6}, {"member": "α-cristobalite SiO₂(101) with 4.9 single silanols per nm²", "r²SCAN+rVV10": 0.61, "HSE06-D3(BJ)": 0.71, "rev-vdW-DF2": 0.62, "RPBE": 1.08, "ωB97M-V on a cluster": 0.63}], "agreement": {"margin": 0.03, "all methods but RPBE and ωB97M-V on a cluster": {"on_each_member's_sign": {"agree": 4, "disagree": 0}, "on_each_pair's_order": {"agree": 6, "disagree": 0}}, "all methods": {"on_each_member's_sign": {"agree": 4, "disagree": 0}, "on_each_pair's_order": {"agree": 6, "disagree": 0}}, "HSE06-D3(BJ) against r²SCAN+rVV10": {"on_each_member's_sign": {"agree": 4, "disagree": 0}, "on_each_pair's_order": {"agree": 6, "disagree": 0}, "mean_difference": 0.05, "mean_absolute_difference_as_percent_of_the_mean_size": 6.6, "mean_absolute_difference_in_changes_between_members_as_percent_of_their_mean_size": 10.5}, "rev-vdW-DF2 against r²SCAN+rVV10": {"on_each_member's_sign": {"agree": 4, "disagree": 0}, "on_each_pair's_order": {"agree": 6, "disagree": 0}, "mean_difference": -0.065, "mean_absolute_difference_as_percent_of_the_mean_size": 5.4, "mean_absolute_difference_in_changes_between_members_as_percent_of_their_mean_size": 8.6}, "RPBE against r²SCAN+rVV10": {"on_each_member's_sign": {"agree": 4, "disagree": 0}, "on_each_pair's_order": {"agree": 6, "disagree": 0}, "mean_difference": 0.802, "mean_absolute_difference_as_percent_of_the_mean_size": 62.5, "mean_absolute_difference_in_changes_between_members_as_percent_of_their_mean_size": 81.1}, "ωB97M-V on a cluster against r²SCAN+rVV10": {"on_each_member's_sign": {"agree": 3, "disagree": 0}, "on_each_pair's_order": {"agree": 3, "disagree": 0}, "mean_difference": 0.0533, "mean_absolute_difference_as_percent_of_the_mean_size": 5.3, "mean_absolute_difference_in_changes_between_members_as_percent_of_their_mean_size": 9.8}}}, {"quantity": "the saddle's energy from the gas, in eV", "methods_and_checks": [{"for": ["Si(100)-(2×1), with one H on each dimer atom"], "about": "Plane-wave PAW DFT on slabs in VASP 6.6.1, with no zero-point terms. A learned potential proposed the structures, r²SCAN+rVV10 converged them, and any other method is a single point on those. This sort of step hasn't been checked against measurements. Where 17 of our saddles' energies from the gas were set against experiments, mostly for small molecules on silicon and metals, r²SCAN+rVV10 was off by 0.38 eV on average (70% of their mean size), and too low in 16. On the same structures the error was 0.30 eV (55%) in rev-vdW-DF2, 0.28 eV (51%) in RPBE. These checks, and any counts of repeated searches, are from calculations in our DFT code, another code. On our DFT code's structures for 81 cases, VASP's barriers and energies differed from that code's by a mean 0.016 eV in r²SCAN+rVV10 (1.4% of their mean size), by 0.009 eV or less in HSE06-D3(BJ) and RPBE (under 1%), and by 0.031 eV in rev-vdW-DF2 (3%). In the 38 quickest of 64 cases that were repeated whole, r²SCAN+rVV10's values differed by a median 0.013 eV (1%). But three of those searches ended with another path or site, and had values up to fourfold, or 1.5 eV, apart. RPBE has no dispersion term, so can put a state that dispersion binds, as it does a large adsorbed molecule, far too high. The methods' agreement is therefore also counted without it. A value “on a cluster” is a hybrid's on the slab, corrected to the named method on a cluster that is cut from it, and so isn't independent of that hybrid's."}, {"for": ["amorphous SiO₂ with 4.1 OH per nm²", "α-cristobalite SiO₂(101) with 4.9 single silanols per nm²"], "about": "Plane-wave PAW DFT on slabs in VASP 6.6.1, with no zero-point terms. A learned potential proposed the structures, r²SCAN+rVV10 converged them, and any other method is a single point on those. This sort of step missed our check against measurements. Against 4 measured apparent activation energies, of silanes with silica's OH and of water with Al–CH₃, with zero-point terms added, r²SCAN+rVV10 was off by 0.27 eV on average (31% of their mean size), and too low in 2. On the same structures the error was 0.26 eV (30%) in HSE06-D3(BJ), 0.28 eV (33%) in rev-vdW-DF2, 0.48 eV (56%) in RPBE. Of 5 differences over 0.3 eV between those cases, r²SCAN+rVV10 had the right sign in 3, and was off by 0.45 eV (55%) on average. One reference was measured in supercritical CO₂, and one is our slope through two measured rates. No barrier of a metal precursor, or on a nitride, was checked. As a rough test of energies, one molecule's ligand exchanges in r²SCAN+rVV10 released this share of a whole cycle's measured heat, which includes the film's condensation: 72% for Al₂O₃. These checks, and any counts of repeated searches, are from calculations in our DFT code, another code. On our DFT code's structures for 81 cases, VASP's barriers and energies differed from that code's by a mean 0.016 eV in r²SCAN+rVV10 (1.4% of their mean size), by 0.009 eV or less in HSE06-D3(BJ) and RPBE (under 1%), and by 0.031 eV in rev-vdW-DF2 (3%). In the 38 quickest of 64 cases that were repeated whole, r²SCAN+rVV10's values differed by a median 0.013 eV (1%). But three of those searches ended with another path or site, and had values up to fourfold, or 1.5 eV, apart. RPBE has no dispersion term, so can put a state that dispersion binds, as it does a large adsorbed molecule, far too high. The methods' agreement is therefore also counted without it. A value “on a cluster” is a hybrid's on the slab, corrected to the named method on a cluster that is cut from it, and so isn't independent of that hybrid's."}, {"for": ["hydroxylated α-Al₂O₃(0001), with 15.3 bridging OH per nm²"], "about": "Plane-wave PAW DFT on slabs in VASP 6.6.1, with no zero-point terms. A learned potential proposed the structures, r²SCAN+rVV10 converged them, and any other method is a single point on those. This sort of step missed our check against measurements. Against 4 measured apparent activation energies, of silanes with silica's OH and of water with Al–CH₃, with zero-point terms added, r²SCAN+rVV10 was off by 0.27 eV on average (31% of their mean size), and too low in 2. On the same structures the error was 0.26 eV (30%) in HSE06-D3(BJ), 0.28 eV (33%) in rev-vdW-DF2, 0.48 eV (56%) in RPBE. Of 5 differences over 0.3 eV between those cases, r²SCAN+rVV10 had the right sign in 3, and was off by 0.45 eV (55%) on average. One reference was measured in supercritical CO₂, and one is our slope through two measured rates. No barrier of a metal precursor, or on a nitride, was checked. As a rough test of energies, one molecule's ligand exchanges in r²SCAN+rVV10 released this share of a whole cycle's measured heat, which includes the film's condensation: 72% for Al₂O₃. These checks, and any counts of repeated searches, are from calculations in our DFT code, another code. On our DFT code's structures for 81 cases, VASP's barriers and energies differed from that code's by a mean 0.016 eV in r²SCAN+rVV10 (1.4% of their mean size), by 0.009 eV or less in HSE06-D3(BJ) and RPBE (under 1%), and by 0.031 eV in rev-vdW-DF2 (3%). In the 38 quickest of 64 cases that were repeated whole, r²SCAN+rVV10's values differed by a median 0.013 eV (1%). But three of those searches ended with another path or site, and had values up to fourfold, or 1.5 eV, apart. RPBE has no dispersion term, so can put a state that dispersion binds, as it does a large adsorbed molecule, far too high. The methods' agreement is therefore also counted without it."}], "members": [{"member": "Si(100)-(2×1), with one H on each dimer atom", "r²SCAN+rVV10": 0.97, "HSE06-D3(BJ)": 0.81, "rev-vdW-DF2": 0.84, "RPBE": 2.51, "ωB97M-V on a cluster": 1.02}, {"member": "amorphous SiO₂ with 4.1 OH per nm²", "note": "It lies at whichever site of one amorphous patch its own search chose, so a difference from another member can be that of their sites.", "r²SCAN+rVV10": -0.48, "HSE06-D3(BJ)": -0.37, "rev-vdW-DF2": -0.46, "RPBE": 1.16, "ωB97M-V on a cluster": -0.46}, {"member": "hydroxylated α-Al₂O₃(0001), with 15.3 bridging OH per nm²", "r²SCAN+rVV10": 1.27, "HSE06-D3(BJ)": 1.28, "rev-vdW-DF2": 1.3, "RPBE": 3.6}, {"member": "α-cristobalite SiO₂(101) with 4.9 single silanols per nm²", "r²SCAN+rVV10": -0.46, "HSE06-D3(BJ)": -0.35, "rev-vdW-DF2": -0.37, "RPBE": 1.08, "ωB97M-V on a cluster": -0.44}], "agreement": {"margin": 0.03, "all methods but RPBE and ωB97M-V on a cluster": {"on_each_member's_sign": {"agree": 4, "disagree": 0}, "on_each_pair's_order": {"agree": 5, "disagree": 0, "too_close_to_tell": 1}}, "all methods": {"on_each_member's_sign": {"agree": 2, "disagree": 2}, "on_each_pair's_order": {"agree": 5, "disagree": 1}}, "HSE06-D3(BJ) against r²SCAN+rVV10": {"on_each_member's_sign": {"agree": 4, "disagree": 0}, "on_each_pair's_order": {"agree": 5, "disagree": 0, "too_close_to_tell": 1}, "mean_difference": 0.0175, "mean_absolute_difference_as_percent_of_the_mean_size": 12.3, "mean_absolute_difference_in_changes_between_members_as_percent_of_their_mean_size": 13.6}, "rev-vdW-DF2 against r²SCAN+rVV10": {"on_each_member's_sign": {"agree": 4, "disagree": 0}, "on_each_pair's_order": {"agree": 5, "disagree": 0, "too_close_to_tell": 1}, "mean_difference": 0.0025, "mean_absolute_difference_as_percent_of_the_mean_size": 8.5, "mean_absolute_difference_in_changes_between_members_as_percent_of_their_mean_size": 10.0}, "RPBE against r²SCAN+rVV10": {"on_each_member's_sign": {"agree": 2, "disagree": 2}, "on_each_pair's_order": {"agree": 5, "disagree": 0, "too_close_to_tell": 1}, "mean_difference": 1.76, "mean_absolute_difference_as_percent_of_the_mean_size": 221.7, "mean_absolute_difference_in_changes_between_members_as_percent_of_their_mean_size": 37.0}, "ωB97M-V on a cluster against r²SCAN+rVV10": {"on_each_member's_sign": {"agree": 3, "disagree": 0}, "on_each_pair's_order": {"agree": 2, "disagree": 0, "too_close_to_tell": 1}, "mean_difference": 0.03, "mean_absolute_difference_as_percent_of_the_mean_size": 4.7, "mean_absolute_difference_in_changes_between_members_as_percent_of_their_mean_size": 2.1}}}, {"quantity": "the adsorption energy, in eV", "methods_and_checks": [{"for": ["Si(100)-(2×1), with one H on each dimer atom"], "about": "Plane-wave PAW DFT on slabs in VASP 6.6.1, with no zero-point terms. A learned potential proposed the structures, r²SCAN+rVV10 converged them, and any other method is a single point on those. This sort of step hasn't been checked against measurements. Where 17 of our saddles' energies from the gas were set against experiments, mostly for small molecules on silicon and metals, r²SCAN+rVV10 was off by 0.38 eV on average (70% of their mean size), and too low in 16. On the same structures the error was 0.30 eV (55%) in rev-vdW-DF2, 0.28 eV (51%) in RPBE. These checks, and any counts of repeated searches, are from calculations in our DFT code, another code. On our DFT code's structures for 81 cases, VASP's barriers and energies differed from that code's by a mean 0.016 eV in r²SCAN+rVV10 (1.4% of their mean size), by 0.009 eV or less in HSE06-D3(BJ) and RPBE (under 1%), and by 0.031 eV in rev-vdW-DF2 (3%). In the 38 quickest of 64 cases that were repeated whole, r²SCAN+rVV10's values differed by a median 0.013 eV (1%). But three of those searches ended with another path or site, and had values up to fourfold, or 1.5 eV, apart. RPBE has no dispersion term, so can put a state that dispersion binds, as it does a large adsorbed molecule, far too high. The methods' agreement is therefore also counted without it. A value “on a cluster” is a hybrid's on the slab, corrected to the named method on a cluster that is cut from it, and so isn't independent of that hybrid's."}, {"for": ["amorphous SiO₂ with 4.1 OH per nm²", "α-cristobalite SiO₂(101) with 4.9 single silanols per nm²"], "about": "Plane-wave PAW DFT on slabs in VASP 6.6.1, with no zero-point terms. A learned potential proposed the structures, r²SCAN+rVV10 converged them, and any other method is a single point on those. This sort of step missed our check against measurements. Against 4 measured apparent activation energies, of silanes with silica's OH and of water with Al–CH₃, with zero-point terms added, r²SCAN+rVV10 was off by 0.27 eV on average (31% of their mean size), and too low in 2. On the same structures the error was 0.26 eV (30%) in HSE06-D3(BJ), 0.28 eV (33%) in rev-vdW-DF2, 0.48 eV (56%) in RPBE. Of 5 differences over 0.3 eV between those cases, r²SCAN+rVV10 had the right sign in 3, and was off by 0.45 eV (55%) on average. One reference was measured in supercritical CO₂, and one is our slope through two measured rates. No barrier of a metal precursor, or on a nitride, was checked. As a rough test of energies, one molecule's ligand exchanges in r²SCAN+rVV10 released this share of a whole cycle's measured heat, which includes the film's condensation: 72% for Al₂O₃. These checks, and any counts of repeated searches, are from calculations in our DFT code, another code. On our DFT code's structures for 81 cases, VASP's barriers and energies differed from that code's by a mean 0.016 eV in r²SCAN+rVV10 (1.4% of their mean size), by 0.009 eV or less in HSE06-D3(BJ) and RPBE (under 1%), and by 0.031 eV in rev-vdW-DF2 (3%). In the 38 quickest of 64 cases that were repeated whole, r²SCAN+rVV10's values differed by a median 0.013 eV (1%). But three of those searches ended with another path or site, and had values up to fourfold, or 1.5 eV, apart. RPBE has no dispersion term, so can put a state that dispersion binds, as it does a large adsorbed molecule, far too high. The methods' agreement is therefore also counted without it. A value “on a cluster” is a hybrid's on the slab, corrected to the named method on a cluster that is cut from it, and so isn't independent of that hybrid's."}, {"for": ["hydroxylated α-Al₂O₃(0001), with 15.3 bridging OH per nm²"], "about": "Plane-wave PAW DFT on slabs in VASP 6.6.1, with no zero-point terms. A learned potential proposed the structures, r²SCAN+rVV10 converged them, and any other method is a single point on those. This sort of step missed our check against measurements. Against 4 measured apparent activation energies, of silanes with silica's OH and of water with Al–CH₃, with zero-point terms added, r²SCAN+rVV10 was off by 0.27 eV on average (31% of their mean size), and too low in 2. On the same structures the error was 0.26 eV (30%) in HSE06-D3(BJ), 0.28 eV (33%) in rev-vdW-DF2, 0.48 eV (56%) in RPBE. Of 5 differences over 0.3 eV between those cases, r²SCAN+rVV10 had the right sign in 3, and was off by 0.45 eV (55%) on average. One reference was measured in supercritical CO₂, and one is our slope through two measured rates. No barrier of a metal precursor, or on a nitride, was checked. As a rough test of energies, one molecule's ligand exchanges in r²SCAN+rVV10 released this share of a whole cycle's measured heat, which includes the film's condensation: 72% for Al₂O₃. These checks, and any counts of repeated searches, are from calculations in our DFT code, another code. On our DFT code's structures for 81 cases, VASP's barriers and energies differed from that code's by a mean 0.016 eV in r²SCAN+rVV10 (1.4% of their mean size), by 0.009 eV or less in HSE06-D3(BJ) and RPBE (under 1%), and by 0.031 eV in rev-vdW-DF2 (3%). In the 38 quickest of 64 cases that were repeated whole, r²SCAN+rVV10's values differed by a median 0.013 eV (1%). But three of those searches ended with another path or site, and had values up to fourfold, or 1.5 eV, apart. RPBE has no dispersion term, so can put a state that dispersion binds, as it does a large adsorbed molecule, far too high. The methods' agreement is therefore also counted without it."}], "members": [{"member": "Si(100)-(2×1), with one H on each dimer atom", "r²SCAN+rVV10": -0.56, "HSE06-D3(BJ)": -0.65, "rev-vdW-DF2": -0.56, "RPBE": 0.46, "ωB97M-V on a cluster": -0.62}, {"member": "amorphous SiO₂ with 4.1 OH per nm²", "note": "It lies at whichever site of one amorphous patch its own search chose, so a difference from another member can be that of their sites.", "r²SCAN+rVV10": -1.37, "HSE06-D3(BJ)": -1.35, "rev-vdW-DF2": -1.29, "RPBE": 0.11, "ωB97M-V on a cluster": -1.38}, {"member": "hydroxylated α-Al₂O₃(0001), with 15.3 bridging OH per nm²", "r²SCAN+rVV10": -0.84, "HSE06-D3(BJ)": -0.9, "rev-vdW-DF2": -0.73, "RPBE": 0.41}, {"member": "α-cristobalite SiO₂(101) with 4.9 single silanols per nm²", "r²SCAN+rVV10": -1.07, "HSE06-D3(BJ)": -1.06, "rev-vdW-DF2": -0.99, "RPBE": 0.14, "ωB97M-V on a cluster": -1.07}], "agreement": {"margin": 0.03, "all methods but RPBE and ωB97M-V on a cluster": {"on_each_member's_sign": {"agree": 4, "disagree": 0}, "on_each_pair's_order": {"agree": 6, "disagree": 0}}, "all methods": {"on_each_member's_sign": {"agree": 0, "disagree": 4}, "on_each_pair's_order": {"agree": 5, "disagree": 0, "too_close_to_tell": 1}}, "HSE06-D3(BJ) against r²SCAN+rVV10": {"on_each_member's_sign": {"agree": 4, "disagree": 0}, "on_each_pair's_order": {"agree": 6, "disagree": 0}, "mean_difference": -0.03, "mean_absolute_difference_as_percent_of_the_mean_size": 4.7, "mean_absolute_difference_in_changes_between_members_as_percent_of_their_mean_size": 15.0}, "rev-vdW-DF2 against r²SCAN+rVV10": {"on_each_member's_sign": {"agree": 4, "disagree": 0}, "on_each_pair's_order": {"agree": 6, "disagree": 0}, "mean_difference": 0.0675, "mean_absolute_difference_as_percent_of_the_mean_size": 7.0, "mean_absolute_difference_in_changes_between_members_as_percent_of_their_mean_size": 12.4}, "RPBE against r²SCAN+rVV10": {"on_each_member's_sign": {"agree": 0, "disagree": 4}, "on_each_pair's_order": {"agree": 5, "disagree": 0, "too_close_to_tell": 1}, "mean_difference": 1.24, "mean_absolute_difference_as_percent_of_the_mean_size": 129.2, "mean_absolute_difference_in_changes_between_members_as_percent_of_their_mean_size": 53.4}, "ωB97M-V on a cluster against r²SCAN+rVV10": {"on_each_member's_sign": {"agree": 3, "disagree": 0}, "on_each_pair's_order": {"agree": 3, "disagree": 0}, "mean_difference": -0.0233, "mean_absolute_difference_as_percent_of_the_mean_size": 2.3, "mean_absolute_difference_in_changes_between_members_as_percent_of_their_mean_size": 7.4}}}, {"quantity": "the reaction energy, in eV", "methods_and_checks": [{"for": ["Si(100)-(2×1), with one H on each dimer atom"], "about": "Plane-wave PAW DFT on slabs in VASP 6.6.1, with no zero-point terms. A learned potential proposed the structures, r²SCAN+rVV10 converged them, and any other method is a single point on those. This sort of step hasn't been checked against measurements. Where 17 of our saddles' energies from the gas were set against experiments, mostly for small molecules on silicon and metals, r²SCAN+rVV10 was off by 0.38 eV on average (70% of their mean size), and too low in 16. On the same structures the error was 0.30 eV (55%) in rev-vdW-DF2, 0.28 eV (51%) in RPBE. These checks, and any counts of repeated searches, are from calculations in our DFT code, another code. On our DFT code's structures for 81 cases, VASP's barriers and energies differed from that code's by a mean 0.016 eV in r²SCAN+rVV10 (1.4% of their mean size), by 0.009 eV or less in HSE06-D3(BJ) and RPBE (under 1%), and by 0.031 eV in rev-vdW-DF2 (3%). In the 38 quickest of 64 cases that were repeated whole, r²SCAN+rVV10's values differed by a median 0.013 eV (1%). But three of those searches ended with another path or site, and had values up to fourfold, or 1.5 eV, apart. RPBE has no dispersion term, so can put a state that dispersion binds, as it does a large adsorbed molecule, far too high. The methods' agreement is therefore also counted without it. A value “on a cluster” is a hybrid's on the slab, corrected to the named method on a cluster that is cut from it, and so isn't independent of that hybrid's."}, {"for": ["amorphous SiO₂ with 4.1 OH per nm²", "α-cristobalite SiO₂(101) with 4.9 single silanols per nm²"], "about": "Plane-wave PAW DFT on slabs in VASP 6.6.1, with no zero-point terms. A learned potential proposed the structures, r²SCAN+rVV10 converged them, and any other method is a single point on those. This sort of step missed our check against measurements. Against 4 measured apparent activation energies, of silanes with silica's OH and of water with Al–CH₃, with zero-point terms added, r²SCAN+rVV10 was off by 0.27 eV on average (31% of their mean size), and too low in 2. On the same structures the error was 0.26 eV (30%) in HSE06-D3(BJ), 0.28 eV (33%) in rev-vdW-DF2, 0.48 eV (56%) in RPBE. Of 5 differences over 0.3 eV between those cases, r²SCAN+rVV10 had the right sign in 3, and was off by 0.45 eV (55%) on average. One reference was measured in supercritical CO₂, and one is our slope through two measured rates. No barrier of a metal precursor, or on a nitride, was checked. As a rough test of energies, one molecule's ligand exchanges in r²SCAN+rVV10 released this share of a whole cycle's measured heat, which includes the film's condensation: 72% for Al₂O₃. These checks, and any counts of repeated searches, are from calculations in our DFT code, another code. On our DFT code's structures for 81 cases, VASP's barriers and energies differed from that code's by a mean 0.016 eV in r²SCAN+rVV10 (1.4% of their mean size), by 0.009 eV or less in HSE06-D3(BJ) and RPBE (under 1%), and by 0.031 eV in rev-vdW-DF2 (3%). In the 38 quickest of 64 cases that were repeated whole, r²SCAN+rVV10's values differed by a median 0.013 eV (1%). But three of those searches ended with another path or site, and had values up to fourfold, or 1.5 eV, apart. RPBE has no dispersion term, so can put a state that dispersion binds, as it does a large adsorbed molecule, far too high. The methods' agreement is therefore also counted without it. A value “on a cluster” is a hybrid's on the slab, corrected to the named method on a cluster that is cut from it, and so isn't independent of that hybrid's."}, {"for": ["hydroxylated α-Al₂O₃(0001), with 15.3 bridging OH per nm²"], "about": "Plane-wave PAW DFT on slabs in VASP 6.6.1, with no zero-point terms. A learned potential proposed the structures, r²SCAN+rVV10 converged them, and any other method is a single point on those. This sort of step missed our check against measurements. Against 4 measured apparent activation energies, of silanes with silica's OH and of water with Al–CH₃, with zero-point terms added, r²SCAN+rVV10 was off by 0.27 eV on average (31% of their mean size), and too low in 2. On the same structures the error was 0.26 eV (30%) in HSE06-D3(BJ), 0.28 eV (33%) in rev-vdW-DF2, 0.48 eV (56%) in RPBE. Of 5 differences over 0.3 eV between those cases, r²SCAN+rVV10 had the right sign in 3, and was off by 0.45 eV (55%) on average. One reference was measured in supercritical CO₂, and one is our slope through two measured rates. No barrier of a metal precursor, or on a nitride, was checked. As a rough test of energies, one molecule's ligand exchanges in r²SCAN+rVV10 released this share of a whole cycle's measured heat, which includes the film's condensation: 72% for Al₂O₃. These checks, and any counts of repeated searches, are from calculations in our DFT code, another code. On our DFT code's structures for 81 cases, VASP's barriers and energies differed from that code's by a mean 0.016 eV in r²SCAN+rVV10 (1.4% of their mean size), by 0.009 eV or less in HSE06-D3(BJ) and RPBE (under 1%), and by 0.031 eV in rev-vdW-DF2 (3%). In the 38 quickest of 64 cases that were repeated whole, r²SCAN+rVV10's values differed by a median 0.013 eV (1%). But three of those searches ended with another path or site, and had values up to fourfold, or 1.5 eV, apart. RPBE has no dispersion term, so can put a state that dispersion binds, as it does a large adsorbed molecule, far too high. The methods' agreement is therefore also counted without it."}], "members": [{"member": "Si(100)-(2×1), with one H on each dimer atom", "r²SCAN+rVV10": 0.12, "HSE06-D3(BJ)": -0.14, "rev-vdW-DF2": 0.03, "RPBE": 0.83, "ωB97M-V on a cluster": 0.1}, {"member": "amorphous SiO₂ with 4.1 OH per nm²", "note": "It lies at whichever site of one amorphous patch its own search chose, so a difference from another member can be that of their sites.", "r²SCAN+rVV10": -1.49, "HSE06-D3(BJ)": -1.51, "rev-vdW-DF2": -1.41, "RPBE": -0.82, "ωB97M-V on a cluster": -1.53}, {"member": "hydroxylated α-Al₂O₃(0001), with 15.3 bridging OH per nm²", "r²SCAN+rVV10": -0.89, "HSE06-D3(BJ)": -0.99, "rev-vdW-DF2": -0.8, "RPBE": 0.5}, {"member": "α-cristobalite SiO₂(101) with 4.9 single silanols per nm²", "r²SCAN+rVV10": -1.38, "HSE06-D3(BJ)": -1.41, "rev-vdW-DF2": -1.28, "RPBE": -0.75}], "agreement": {"margin": 0.03, "all methods but RPBE and ωB97M-V on a cluster": {"on_each_member's_sign": {"agree": 3, "disagree": 1}, "on_each_pair's_order": {"agree": 6, "disagree": 0}}, "all methods": {"on_each_member's_sign": {"agree": 2, "disagree": 2}, "on_each_pair's_order": {"agree": 6, "disagree": 0}}, "HSE06-D3(BJ) against r²SCAN+rVV10": {"on_each_member's_sign": {"agree": 3, "disagree": 1}, "on_each_pair's_order": {"agree": 6, "disagree": 0}, "mean_difference": -0.103, "mean_absolute_difference_as_percent_of_the_mean_size": 10.6, "mean_absolute_difference_in_changes_between_members_as_percent_of_their_mean_size": 14.8}, "rev-vdW-DF2 against r²SCAN+rVV10": {"on_each_member's_sign": {"agree": 3, "disagree": 0, "too_close_to_tell": 1}, "on_each_pair's_order": {"agree": 6, "disagree": 0}, "mean_difference": 0.045, "mean_absolute_difference_as_percent_of_the_mean_size": 9.3, "mean_absolute_difference_in_changes_between_members_as_percent_of_their_mean_size": 10.9}, "RPBE against r²SCAN+rVV10": {"on_each_member's_sign": {"agree": 3, "disagree": 1}, "on_each_pair's_order": {"agree": 6, "disagree": 0}, "mean_difference": 0.85, "mean_absolute_difference_as_percent_of_the_mean_size": 87.6, "mean_absolute_difference_in_changes_between_members_as_percent_of_their_mean_size": 43.6}, "ωB97M-V on a cluster against r²SCAN+rVV10": {"on_each_member's_sign": {"agree": 2, "disagree": 0}, "on_each_pair's_order": {"agree": 1, "disagree": 0}, "mean_difference": -0.03, "mean_absolute_difference_as_percent_of_the_mean_size": 3.7, "mean_absolute_difference_in_changes_between_members_as_percent_of_their_mean_size": 1.2}}}]}